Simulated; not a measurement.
{"formula": "HgCd2Se2S", "space_group": "Cmc2_1", "property": "lattice thermal conductivity", "of": {"temperature_K": 600}, "method": {"name": "the phonons' Boltzmann equation with three-phonon, four-phonon and isotope scattering, and wave-like tunnelling between branches, on forces from r²SCAN+rVV10", "program": "The DFT code, phono3py 4.13 and FourPhonon 1.3, with our own scripts for the force constants", "known_error": "In our tests near 300 K, some in PBEsol, crystals that were too anharmonic for this method or had imaginary modes came out at 0.3 to 4 times the measured value."}, "notes": ["Hg and Cd are ordered here on sites with like surroundings, over which a real sample may mix them at random. The conductivity is the ordered model's. Scattering by disorder is left out, so the disordered alloy's may be several times lower, above all where it mixes unlike masses.", "Wavevectors q are in the reciprocal axes of the conventional cell.", "The values leave out spin–orbit coupling.", "The remaining notes are on the crystal's structure and ground state.", "Without spin–orbit coupling, a narrow gap in r²SCAN+rVV10 of a compound of Sb, Te, Hg or Tl can be too wide as well as too narrow."], "caution": "Some of these results are doubtful; see the notes after them.", "values": {"conductivity_W_per_m_K": null}, "structure": {"cell": {"a": 12.792, "b": 7.381, "c": 6.971}, "sites": [["Hg", "4a", 0, 0.1589, 0], ["Cd", "8b", 0.162, 0.328, 0.4823], ["Se", "8b", 0.166, 0.3331, 0.8616], ["S", "4a", 0, 0.1644, 0.3664]], "relaxed_in": "r²SCAN+rVV10", "starting_structure": "a calculated one from the Alexandria database"}, "ground_state": {"method": "r²SCAN+rVV10", "program": "dft", "energy_above_hull_meV_per_atom": 29, "magnetic_order": "none"}, "notes_on_the_results": {"notes": ["The conductivity isn't settled, since in displacements as large as thermal motion's at 600 K the cubic forces are 36.0% of the harmonic ones, and we trust force constants of the lattice at rest only up to 30%. The fitted force constants give no imaginary phonon.", "Its phonons' widths are on average 11.1% of their frequencies, where we trust this perturbation theory only up to 8%. Without four-phonon scattering, whose calculated rates are unsure once they are so high, the mean width would be 3.9%. The solution itself came to 0.46 W/(m K), as a mean over directions. That and the figures below may be far off, and count as no values. In our tests, crystals that were too anharmonic mostly came out at 0.4 to 0.9 times their measured conductivities, but CuI at 4 times. The force constants were fitted to the forces in 118 randomly displaced supercells, with Born charges found by perturbation theory with r²SCAN.", "By direction, the solution came to 0.47 W/(m K) along a, 0.41 along b and 0.51 along c.", "The heat capacity is 1.49 MJ/(m³ K). In displacements as large as classical thermal motion's, the cubic forces are 36% of the harmonic ones. The strongest bonds set that figure, which says little of a loosely held atom. Over all the modes, most of which carry little heat, the phonons' widths are on average 11.1% of their frequencies, and would be 3.9% without four-phonon scattering. Four-phonon collisions make 44% of the scattering of those that carry the heat.", "Half of the heat is carried by phonons below 22 cm⁻¹, and nine tenths below 89, in a spectrum that reaches 290 and whose widest gap runs from 195 to 238. Half is carried by free paths of over 5.6 nm, in modes that hold 0.73% of the heat capacity. Half is carried by phonons that are faster than 1.3 km/s, and half by those that live longer than 4.6 ps. These medians follow whichever modes still carry the heat, so more scattering can raise them.", "By frequency, in steps of 20 cm⁻¹ from zero, the shares of the heat are 48, 15, 11, 12, 9 and 4%, with 2% above 120. By branch, counted from the lowest at each wavevector, the first 6 carry 21, 28, 5, 1, 3 and 2%, and the other 30 together 40%.", "These are the 8 modes with the largest shares of the heat on this mesh of 810 wavevectors, each with its number of equivalent wavevectors, its frequency, speed and lifetime, and their joint share: branch 2 at q = (0, 1/9, 0), ×2, 7 cm⁻¹, 1.5 km/s, 92 ps, 3.4%; branch 2 at q = (0, 0, 1/9), ×2, 7 cm⁻¹, 1.3 km/s, 96 ps, 3.3%; branch 1 at q = (1/5, 0, 0), ×2, 8 cm⁻¹, 1.5 km/s, 76 ps, 3.1%; branch 2 at q = (0, 1/9, 1/9), ×4, 12 cm⁻¹, 1.9 km/s, 25 ps, 2.8%; branch 2 at q = (1/5, 1/9, 1/9), ×8, 13 cm⁻¹, 1.7 km/s, 17 ps, 2.7%; branch 2 at q = (1/5, 0, 0), ×2, 8 cm⁻¹, 1.4 km/s, 69 ps, 2.7%; branch 2 at q = (1/5, 0, 1/9), ×4, 12 cm⁻¹, 1.9 km/s, 22 ps, 2.6%; branch 2 at q = (1/5, 1/9, 0), ×4, 11 cm⁻¹, 1.3 km/s, 44 ps, 2.5%. The modes nearest Γ also stand for the longer waves that the mesh misses, so their shares, and those of the lowest frequencies, depend on the mesh. The four-phonon rates are sampled at random, so the lifetime and share of a mode that is scattered mostly that way can be far off.", "It would be 145% higher without four-phonon scattering, the same with one isotope of each element, and 1% lower by relaxation times, which treat every collision as resisting the flow. The rise without four-phonon scattering is more than those collisions' share suggests, partly since it rests on modes with little other scattering, which are sampled coarsely. Tunnelling between modes gives 32% of it, or 0.15 W/(m K), which is left out of the shares of the heat above. Our own correction for the longest sound waves, which phono3py's mesh samples poorly, gives 10% of the conductivity. In grains of 100 nm, whose walls scatter every phonon, it is 0.40 W/(m K), or 87% as much. Of the heat in those grains, tunnelling aside, half is carried below 34 cm⁻¹ and nine tenths below 94, and the lowest three branches carry 45%. With the bulk crystal's tunnelling, the conductivity within such a grain is 0.41 W/(m K) along a, 0.36 along b and 0.44 along c. Tunnelling isn't calculated again for the mean values without four-phonon scattering, with one isotope of each element and in grains, but is held at 0.15 W/(m K).", "By the fitted force constants, the lowest optical mode at Γ is 25 cm⁻¹, moving the atoms mostly along a, with 58% of its kinetic energy on Hg, 22% on Cd and 19% on Se; and the lowest mode of the waves that double the cell, at q = (0, 0, 1/2), is 20 cm⁻¹, with 72% of its kinetic energy on Hg, 13% on Cd and 12% on Se. Under 40 cm⁻¹ the fit can be off by tens of cm⁻¹, and can hide a weak instability.", "At 600 K its phonons are strongly damped. Heat then also shifts their frequencies, which is left out, and can change the value by a third or more.", "A separate calculation of its harmonic spectrum, by frozen waves, found no imaginary mode at its own wavevectors."]}, "run_times": {"this_property": ["Drawing of randomly displaced supercells: 1 s on 4 vCPUs (Intel Xeon).", "r²SCAN+rVV10 single point, 122 runs: from 12 s (36 atoms, 2×2×2 k-mesh) to 56 s (60 atoms, 6 k-points) on 16 vCPUs, summing to 52 min.", "r²SCAN DFPT permittivity and Born charges with their ground state (12 atoms, 120 k-points, further k-points of its own for the field's response): 2.1 min on 16 vCPUs (AMD EPYC).", "phono3py and FourPhonon, phonon Boltzmann transport with three-phonon scattering and randomly sampled four-phonon processes, after a fit of force constants to given forces (12 atoms, 810 three-phonon q-points): 3.6 min on 16 vCPUs (Intel Xeon).", "Together these used 15 vCPU-hours."]}}